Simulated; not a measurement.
{"formula": "NbPd8Zn2", "space_group": "C2/m", "property": "Bader charges", "method": {"name": "r²SCAN, with Bader's analysis of the density", "program": "our DFT code", "known_error": "In our tests on over 100 crystals, our DFT code's and VASP's mean charges of an element differed by 0.01 e in the median, and by about 0.3 e at most, in perchlorates, where our DFT code's match a calculation with all the electrons."}, "notes": ["Sites are numbered by element in the order of the structure's list, and are given only where an element's atoms differ by 0.05 e or more.", "A Bader charge is not an oxidation state: in a salt it's usually smaller, and in an alloy it also counts how the atoms share the space.", "Our own script averages the atoms' charges, and gives any maximum of the density on a bond between two like atoms of a non-metal or metalloid to those atoms.", "Electrons between the atoms, as in an electride, count as an atom's unless the density has a maximum there."], "values": {"mean_charges_e": {"Nb": 1.55, "Pd": -0.32, "Zn": 0.51}, "charges_of_unlike_sites_e": {"Pd1": -0.32, "Pd2": -0.3, "Pd3": -0.37, "Pd4": -0.3}, "mean_basin_volumes_Å3": {"Nb": 12.6, "Pd": 15.9, "Zn": 11.4}}, "structure": {"cell": {"a": 13.869, "b": 3.98, "c": 6.19, "beta": 107.62}, "sites": [["Nb", "2a", 0, 0, 0], ["Pd", "4i", 0.0991, 0, 0.4574], ["Pd", "4i", 0.1807, 0, 0.9238], ["Pd", "4i", 0.3591, 0, 0.8077], ["Pd", "4i", 0.4568, 0, 0.2703], ["Zn", "4i", 0.2789, 0, 0.3549]], "relaxed_in": "r²SCAN", "starting_structure": "a calculated one from the Alexandria database"}, "ground_state": {"method": "r²SCAN", "program": "our DFT code", "energy_above_hull_meV_per_atom": 63, "magnetic_order": "none"}, "run_times": {"this_property": ["Our DFT code, r²SCAN single point with Bader charges (11 atoms, 600 k-points): 37 s on 16 vCPUs (Intel Xeon)."]}}